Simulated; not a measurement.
{"formula": "LiTl2SrBr5", "space_group": "Cmc2_1", "property": "effective masses", "method": {"name": "r²SCAN+rVV10 without spin–orbit coupling or phonons, as the bare bands' conductivity masses, averaged over each edge's carriers at 300 K", "program": "The DFT code and BoltzTraP2 26.3.1", "known_error": "Without spin–orbit coupling, masses in compounds of Tl, Pb, Bi, Po or At can be far off, and in our tests on two lead chalcogenides were about four times the measured ones or more."}, "notes": ["A carrier's mass is the harmonic mean over directions.", "The distance to the next band is the least at one k-point, among the states within 0.1 eV of the edge.", "Spin–orbit coupling on its heavy atoms can change the masses markedly.", "Coordinates of k are in the reciprocal axes of the conventional cell.", "The remaining notes are on the crystal's structure and ground state.", "Without spin–orbit coupling, the gap in r²SCAN+rVV10 of a halide of Tl or Pb is typically about 10% too narrow.", "With spin–orbit coupling a gap in r²SCAN+rVV10 is usually too narrow, so it needn't be nearer the real one than the gap without."], "caution": "Some of these results are doubtful; see the notes after them.", "structure": {"cell": {"a": 4.495, "b": 18.766, "c": 13.443}, "sites": [["Li", "4a", 0, 0.0448, 0], ["Tl", "4a", 0, 0.3764, 0.0995], ["Tl", "4a", 0, 0.3974, 0.7453], ["Sr", "4a", 0, 0.2992, 0.4041], ["Br", "4a", 0, 0.0095, 0.6661], ["Br", "4a", 0, 0.1398, 0.4198], ["Br", "4a", 0, 0.1827, 0.0557], ["Br", "4a", 0, 0.2113, 0.7539], ["Br", "4a", 0, 0.4619, 0.4124]], "relaxed_in": "r²SCAN+rVV10", "starting_structure": "a calculated one from the Alexandria database"}, "values": {"electron_mass_mₑ": 0.45, "electron_masses_by_direction_mₑ": {"along a": 0.32, "along c": 0.42, "along b": 0.9}, "electron_density_of_states_mass_mₑ": 0.48, "effective_density_of_conduction_states_at_300_K_per_cm3": 8.2e+18, "conduction_bottom_at": "zone-boundary point k = (0, 1, 0)", "distance_to_the_next_conduction_band_eV": 0.45, "hole_mass_mₑ": 0.86, "hole_masses_by_direction_mₑ": {"along a": 0.4, "along c": 1.0, "along b": 48}, "hole_density_of_states_mass_mₑ": 1.6, "effective_density_of_valence_states_at_300_K_per_cm3": 5.1e+19, "valence_top_at": "Γ", "distance_to_the_next_valence_band_eV": 0.2}, "ground_state": {"method": "r²SCAN+rVV10", "program": "dft", "energy_above_hull_meV_per_atom": 25, "magnetic_order": "none"}, "notes_on_the_results": {"notes": ["With spin–orbit coupling the valence top is at a point near k = (0, 0.33, 0), so the holes' masses may differ from these."]}, "run_times": {"this_property": ["r²SCAN+rVV10 single point with band energies, 6 runs (18 atoms, 20 k-points): from 15 s (bands at 28 k-points) to 1.9 min (bands at 244 k-points) on 16 vCPUs, summing to 5.8 min.", "BoltzTraP2, band interpolation and Boltzmann transport (18 atoms, 4 bands, 563 irreducible k-points): 13 s on 4 vCPUs (AMD EPYC).", "Together these used 94 vCPU-minutes."]}}